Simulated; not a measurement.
{"formula": "Y2Ag4Al3", "space_group": "Fmmm", "property": "optical response and colour of a metal", "method": {"name": "r²SCAN", "program": "dft", "known_error": "In our tests on 21 metals, its reflectance near 633 nm missed the measured one by 4 percentage points in the median, but by 19 to 28 in copper, TiN and AuAl₂, and in an earlier test by 38 in VN."}, "notes": ["The spectrum is that of independent particles, without local fields or spin–orbit coupling. The free electrons' damping isn't calculated, but taken as 0.1 eV. The transitions between bands are smeared by 0.1 eV, and their lifetimes, which would smooth peaks and dips, are left out.", "A reflectance is a flat surface's at normal incidence, and the colour is that of its mirror reflection in daylight. They and ε are means over polarisations. The film is free-standing and has that mean ε, and the sunlight is AM1.5G. The sphere is far smaller than the wavelength, and a value for a range is a mean over photon energy.", "r²SCAN puts the filled d bands of Ag too high, so any transitions from them begin too low, in a true metal by some tenths of an eV.", "The lowest plasmon is taken as the first energy at which ε₁ rises through zero with an ε₂ under 2, or under 5 if that zero is sharp. The strongest peak of energy loss can lie far higher. Over 8 eV ε₁ often grazes zero, so the plasmon can be many eV wide, and another zero could have counted. Its energy hasn't been tested against measurement."], "values": {"unscreened_plasma_energy_of_free_electrons_eV": 4.38, "least_unscreened_plasma_energy_over_polarisations_eV": 3.78, "polarisation_of_plasmon_and_onset": "along c", "lowest_plasmon_eV": 12.21, "interband_onset_eV": null, "reflectance_percent": {"450 nm": 56, "550 nm": 57, "633 nm": 56, "650 nm": 56}, "permittivity_at_633_nm": {"ε1": -0.86, "ε2": 20}, "interband_ε2": {"0.5 eV": 41, "0.75 eV": 33, "1 eV": 29, "1.25 eV": 26, "1.5 eV": 23, "2 eV": 20, "3 eV": 12, "5 eV": 7.1}, "plasmonic_quality_−ε1/ε2_at_633_nm": 0.04, "colour_CIELAB": {"L*": 80, "a*": -2, "b*": 1, "C*": 2}, "sunlight_absorbed_by_an_opaque_piece_percent": 40, "daylight_through_a_10_nm_film_percent": 22, "width_of_hyperbolic_range_eV": 0.0, "absorption_of_a_small_sphere_in_water_um2_per_um3": {"400 to 700 nm": 16, "700 to 1350 nm": 5.5}, "mean_interband_ε2_from_800_to_2500_nm": 29}, "structure": {"cell": {"a": 5.314, "b": 9.405, "c": 13.765}, "sites": [["Y", "8i", 0, 0, 0.369], ["Ag", "16m", 0, 0.1628, 0.1691], ["Al", "4a", 0, 0, 0], ["Al", "8e", 0.25, 0.25, 0]], "relaxed_in": "r²SCAN", "starting_structure": "a guess, made by putting other elements into another crystal's structure, and relaxing or resizing it with learned potentials"}, "ground_state": {"method": "r²SCAN", "program": "dft", "energy_above_hull_meV_per_atom": 9, "magnetic_order": "none"}, "notes_on_the_results": {"notes": ["The free electrons' plasma energy is 4.38 eV (4.6 along a, 3.8 along b and 4.7 along c). The plasmon is given for light polarised along c, where the crystal conducts best. That polarisation's ε₁ first rises through zero at 3.35 eV, but with an ε₂ of 8.9 that is too damped to count as a plasmon. The lowest zero that is sharp, or has little loss, is the plasmon at 12.21 eV.", "For light polarised along c, the ε₂ of the transitions between bands is already over 1 at 0.3 eV, the lowest energy that is looked at, so no onset is given. A clear window, in which it stays under 1 just above the plasmon, is looked for only where the plasmon lies under 5 eV.", "At 633 nm, by axis, ε is 1.4 + 19i along a, 2.0 + 26i along b and −6.0 + 17i along c. Depending on the polarisation, it reflects 51% along a, 56% along b and 59% along c, a contrast of 8 points.", "The absorption of a small sphere of it in water has no strong, clear peak between 0.5 and 5 eV, but rises to 77 μm² per μm³ by 5 eV. The sphere's plasmon needs ε₁ near −3.5 and a small ε₂.", "From 1.08 eV to 2.31 eV, ε₁ is negative for one polarisation and positive for another, and that is the widest of several such stretches. But to count as hyperbolic it has to be larger in size than ε₂ in both, and no such range is 0.05 eV wide. Within that stretch it comes nearest at 1.72 eV, where ε is 0.21 + 23i along a, 5.0 + 24i along b and −8.3 + 17i along c.", "The remaining notes are on the crystal's structure and ground state.", "The crystal lies 9 meV per atom above another structure of this formula, one from our own calculations in space group C2/m."]}, "run_times": {"this_property": ["r²SCAN single point with independent-particle optics (9 atoms, 384 k-points, 61 empty bands, k·p interpolation between the k-points): 17 min on 4 vCPUs (AMD EPYC)."]}}